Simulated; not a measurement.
{"material": "amorphous Al₅₇Si₄₃ oxynitride with 49% N", "nominal_atomic_percent": {"Al": 23.97, "N": 28.39, "O": 29.55, "Si": 18.09}, "how_its_cells_were_made": "The learned potential PET-MAD-S 1.6 cooled 6 melts of about 101 atoms (starting temperature 4000 to 4400 K) at 87 to 97 K/ps, with its pressure corrected to DFT's, to 45% of their starting temperature, and then to 300 K in a few ps. VASP, in r²SCAN+rVV10 without spin, then relaxed each glass's atoms and volume at 0 K. Springs kept the hot anions from pairing. So fast a quench leaves more disorder than a real glass has, and the composition may really crystallise or unmix.", "cell": "Number 4 of 6. One cell's values scatter about the glass's.", "atoms_in_the_cell": {"Al": 24, "N": 28, "O": 30, "Si": 18}, "structure": {"method": "A learned potential's quench, last relaxed in r²SCAN+rVV10 by our DFT code.", "cubic_cell_side_angstrom": 10.279, "positions_angstrom": {"Al": [[1.56, 8.24, 8.5], [0.46, 0.6, 7.28], [5.89, 4.86, 1.15], [5.57, 9.82, 1.09], [6.84, 7.74, 10.0], [0.29, 5.77, 7.65], [5.21, 10.08, 5.79], [7.53, 1.31, 6.1], [6.43, 7.71, 2.79], [0.33, 4.56, 1.45], [5.53, 5.41, 8.34], [2.89, 6.2, 6.4], [4.11, 10.22, 8.94], [0.93, 1.98, 1.82], [8.47, 9.17, 5.38], [4.17, 0.0, 3.11], [1.76, 1.1, 4.51], [2.15, 9.88, 0.84], [9.71, 0.06, 0.23], [1.8, 2.4, 9.53], [4.11, 7.38, 1.22], [8.68, 6.24, 4.46], [7.79, 0.9, 3.1], [7.04, 3.76, 4.07]], "N": [[7.1, 3.65, 2.19], [1.0, 1.02, 0.23], [9.97, 8.94, 1.4], [4.71, 3.38, 1.12], [3.26, 2.95, 6.3], [0.14, 9.45, 8.61], [9.03, 0.19, 6.7], [5.26, 6.18, 2.39], [8.79, 7.41, 5.88], [1.78, 3.44, 0.89], [8.8, 9.83, 3.75], [3.45, 5.71, 0.46], [1.43, 4.99, 6.51], [1.3, 6.46, 9.0], [8.79, 5.65, 8.06], [9.19, 4.24, 0.28], [7.65, 8.28, 8.34], [0.44, 6.3, 1.99], [9.91, 3.14, 2.49], [0.73, 2.52, 5.08], [8.12, 2.31, 4.55], [5.94, 0.93, 2.54], [4.34, 5.8, 5.26], [6.6, 5.71, 9.85], [5.26, 3.39, 3.93], [3.84, 9.5, 4.75], [1.19, 0.48, 2.9], [2.21, 7.88, 6.76]], "O": [[5.27, 3.73, 8.05], [8.64, 1.27, 1.49], [5.72, 0.43, 9.69], [3.05, 4.5, 2.94], [3.47, 1.67, 8.79], [5.41, 1.56, 5.76], [7.08, 5.35, 4.81], [7.05, 8.67, 1.26], [8.27, 6.99, 2.85], [3.87, 6.04, 8.06], [6.89, 9.93, 5.66], [3.73, 0.25, 1.32], [8.67, 6.89, 0.2], [2.71, 3.95, 8.79], [7.29, 2.61, 10.19], [4.92, 8.72, 2.43], [6.29, 7.71, 4.59], [5.05, 8.24, 10.17], [0.74, 8.29, 3.72], [9.46, 4.71, 4.55], [8.3, 0.31, 9.4], [3.37, 1.63, 3.95], [0.98, 2.31, 7.76], [2.68, 9.32, 9.43], [2.44, 8.19, 1.53], [1.75, 0.18, 6.1], [6.36, 6.38, 7.01], [2.81, 6.82, 3.57], [4.22, 9.71, 7.24], [7.02, 1.76, 7.7]], "Si": [[1.53, 3.32, 6.36], [8.79, 9.53, 8.14], [7.01, 1.39, 9.22], [5.9, 6.37, 5.37], [5.58, 2.63, 2.36], [8.0, 6.97, 7.3], [2.92, 9.22, 6.11], [3.24, 4.2, 1.33], [8.36, 5.42, 9.7], [10.25, 9.56, 2.99], [4.32, 2.5, 5.0], [9.4, 7.33, 1.6], [4.01, 5.68, 3.56], [8.39, 2.98, 1.2], [9.68, 3.15, 4.2], [2.73, 5.63, 9.23], [1.59, 7.33, 2.69], [3.85, 3.03, 7.91]]}}, "density": {"method": "The volume that VASP's r²SCAN+rVV10 gave after the learned potential's quench.", "known_error": "It was 4% from the measured density (root mean square) in 45 oxide glasses and dense films.", "g_per_cm3": 3.1}, "thermal_conductivity": {"method": "Calculated by the harmonic theory of Allen and Feldman, in r²SCAN+rVV10 without spin, by our plane-wave PAW DFT code. That relaxed the cell's atoms again at its volume, to 0.003 eV/Å, and found its force constants by perturbation theory, at 500 eV and Γ. They were interpolated to 4×4×4 wavevectors, with the long-ranged forces of the Born charges. A mode's diffusivity sums its couplings to the others by the heat flux, and we gave that sum's delta function a Gaussian's standard deviation of 1.7 meV, which is four spacings of the lower half of the modes. The modes have Bose–Einstein statistics, and the structure is frozen at every temperature. Anharmonicity, the long free paths of sound waves, any electrons' heat and a film's interfaces are left out.", "known_error": "It usually reads low, and it failed its check on films. For about 55 bulk oxide glasses at room temperature, it gave a median 0.8 of the measured value, and 0.65 to 1.1 for eight in ten. About a quarter of those were measured as diffusivities, which we multiplied by our own heat capacities. For 19 oxide and nitride films the median was 0.8 too, but that range was 0.5 to 1.6, and it predicted the changes between one laboratory's films no better than assuming none. In–Zn and In–Ga–Zn oxides read 0.45 to 0.75, and no oxide of Hf or Zr could be checked. Other temperatures are nearly unchecked, and the cold values can be much lower still, as Si₃N₄'s was at 100 K.", "cautions": ["Some of these results are doubtful; see the notes after them."], "at_300_k_w_per_m_k": 1.36, "along_x_y_and_z_at_300_k_w_per_m_k": [1.38, 1.31, 1.38], "by_temperature_w_per_m_k": {"100 K": 0.494, "150 K": 0.8, "200 K": 1.04, "250 K": 1.22, "300 K": 1.36, "400 K": 1.54, "500 K": 1.64, "600 K": 1.71}, "notes_on_the_results": {"cautions": ["In this cell, halving or doubling the Gaussian changes the value at 100 K by 11%."]}}, "dielectric_response": {"method": "Perturbation theory in r²SCAN+rVV10 by our DFT code, on a shifted 2×2×2 mesh, with the ions' part from the harmonic modes at Γ. One soft mode can dominate that part in a cell.", "known_error": "These weren't themselves checked against measurements. In 356 oxide cells both constants were a median 2% above those of a method in VASP, whose static constant erred by about 25% against measured oxides. That one was 1.6 to 1.8 times too high for five of nine films with much La or Zr, and only 0.4 to 0.6 of the four highest measured constants, those of Nb₂O₅, SrTa₂O₆, LaLuO₃ and a bismuth borate.", "electronic_dielectric_constant": 3.44, "static_dielectric_constant": 9.23, "mean_born_charges_e": {"Al": 2.79, "N": -2.3, "O": -1.99, "Si": 3.16}}, "run_times": ["r²SCAN+rVV10 relaxation, perturbation theory with a field and Allen–Feldman sums in our DFT code (100 atoms): 386 s on 16 vCPUs (AMD EPYC)."]}